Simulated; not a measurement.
{"formula": "KSbTeO6", "space_group": "P312", "property": "spin–orbit splittings at the band edges", "method": {"name": "r²SCAN with spin–orbit coupling", "program": "dft", "known_error": "In our tests on 11 semiconductors with no atom heavier than tellurium, r²SCAN's split-off energies were typically 5% under the measured ones (in Carrier and Wei, arXiv:cond-mat/0403409), while its gaps are usually too narrow, and its spin splittings have had only one test against measurement (Sakano et al., arXiv:1205.3005)."}, "notes": ["The bands, and so the gap, were made self-consistent with spin–orbit coupling, with no atom moved.", "Coordinates of k are in the reciprocal axes of the conventional cell.", "The remaining notes are on the crystal's structure and ground state.", "The gap in r²SCAN is typically 20 to 30% too narrow, by our tests."], "structure": {"cell": {"a": 5.247, "c": 5.983}, "sites": [["K", "1a", 0, 0, 0], ["Sb", "1d", "1/3", "2/3", 0.5], ["Te", "1f", "2/3", "1/3", 0.5], ["O", "6l", 0.3867, 0.0083, 0.6836]], "relaxed_in": "r²SCAN", "starting_structure": "a guess, made by putting other elements into a known structure and scaling its cell"}, "values": {"r²SCAN_gap_without_the_coupling_eV": 3.5, "r²SCAN_gap_with_the_coupling_eV": 3.51, "valence_top_at": "near k = (0.67, −0.33, 0.25)", "conduction_bottom_at": "Γ", "valence_spin_splitting_meV": 3, "conduction_spin_splitting_meV": 0, "conduction_spin_splitting_coefficient_α_eV_Å": "under 0.05"}, "ground_state": {"method": "r²SCAN", "program": "dft", "energy_above_hull_meV_per_atom": 0, "magnetic_order": "none"}, "notes_on_the_results": {"notes": ["Without the coupling, neither edge is a threefold level that lies clear of the other bands, so no split-off energy is given.", "Spins at the valence edge: the band's two branches lie 3.1 meV apart. The edge is a valley away from the k-points at which time reversal makes them meet, so it has no linear coefficient.", "Spins at the conduction edge: the band's two branches lie within 1 meV of each other. Near Γ they have no splitting that is linear in k, or one with a coefficient under 0.05 eV Å."]}, "run_times": {"this_property": ["r²SCAN+SOC single point with band energies (9 atoms, 81 k-points, with a search for the band edges over many further k-points): 11 s on 16 vCPUs (AMD EPYC)."]}}